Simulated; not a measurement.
{"formula": "YTaON2", "space_group": "P1", "property": "spin–orbit splittings at the band edges", "method": {"name": "r²SCAN with spin–orbit coupling", "program": "dft", "known_error": "In our tests on 11 semiconductors with no atom heavier than tellurium, r²SCAN's split-off energies were typically 5% under the measured ones (in Carrier and Wei, arXiv:cond-mat/0403409), while its gaps are usually too narrow, and its spin splittings have had only one test against measurement (Sakano et al., arXiv:1205.3005)."}, "notes": ["The bands, and so the gap, were made self-consistent with spin–orbit coupling, with no atom moved.", "Coordinates of k are in the reciprocal axes of the conventional cell.", "The remaining notes are on the crystal's structure and ground state.", "The gap in r²SCAN is typically 20 to 30% too narrow, by our tests."], "values": {"r²SCAN_gap_without_the_coupling_eV": 2.2, "r²SCAN_gap_with_the_coupling_eV": 2.15, "valence_top_at": "near k = (0, 0.17, −0.33)", "conduction_bottom_at": "near k = (0.02, 0, 0)", "valence_spin_splitting_meV": 7, "valence_spin_splitting_coefficient_α_eV_Å": 0.06, "conduction_split_off_energy_eV": 0.25, "conduction_spin_splitting_meV": 10, "conduction_spin_splitting_coefficient_α_eV_Å": 0.22}, "measured": ["Measured on YTaN2O (alloy, Pnma): band gap 2.1 eV (diffuse reflectance)."], "structure": {"cell": {"a": 5.502, "b": 9.723, "c": 9.725, "alpha": 71.82, "beta": 90, "gamma": 90.01}, "sites": [["Y", "1a", 0, 0, 0], ["Y", "1a", 0.0026, 0.4986, 0.5035], ["Y", "1a", 0.4644, 0.2557, 0.7421], ["Y", "1a", 0.4731, 0.7609, 0.2452], ["Y", "1a", 0.4958, 0.0633, 0.437], ["Y", "1a", 0.506, 0.5645, 0.9366], ["Y", "1a", 0.9655, 0.3075, 0.1937], ["Y", "1a", 0.9724, 0.8047, 0.6988], ["Ta", "1a", 0.004, 0.4157, 0.8454], ["Ta", "1a", 0.0049, 0.6509, 0.0967], ["Ta", "1a", 0.4647, 0.1511, 0.0895], ["Ta", "1a", 0.4957, 0.4221, 0.334], ["Ta", "1a", 0.5031, 0.6578, 0.5873], ["Ta", "1a", 0.5025, 0.9076, 0.8532], ["Ta", "1a", 0.9617, 0.1513, 0.5873], ["Ta", "1a", 0.9949, 0.8968, 0.3596], ["O", "1a", 0.1743, 0.0446, 0.774], ["O", "1a", 0.2683, 0.2867, 0.5303], ["O", "1a", 0.3648, 0.2646, 0.2446], ["O", "1a", 0.3684, 0.7667, 0.7415], ["O", "1a", 0.6758, 0.3366, 0.9852], ["O", "1a", 0.7688, 0.093, 0.2254], ["O", "1a", 0.8665, 0.3007, 0.7064], ["O", "1a", 0.8666, 0.8097, 0.2005], ["N", "1a", 0.082, 0.0162, 0.4899], ["N", "1a", 0.0848, 0.5175, 0.9878], ["N", "1a", 0.1742, 0.536, 0.2758], ["N", "1a", 0.1738, 0.73, 0.4682], ["N", "1a", 0.1768, 0.2312, 0.9699], ["N", "1a", 0.2716, 0.7918, 0.0202], ["N", "1a", 0.2745, 0.9855, 0.2174], ["N", "1a", 0.2759, 0.4814, 0.7196], ["N", "1a", 0.5826, 0.5486, 0.4547], ["N", "1a", 0.5841, 0.0535, 0.9542], ["N", "1a", 0.6732, 0.838, 0.4714], ["N", "1a", 0.6737, 0.0322, 0.6683], ["N", "1a", 0.6754, 0.5311, 0.1677], ["N", "1a", 0.7739, 0.279, 0.4213], ["N", "1a", 0.773, 0.5824, 0.7276], ["N", "1a", 0.7748, 0.7826, 0.9206]], "relaxed_in": "r²SCAN", "starting_structure": "a calculated one from the Open Quantum Materials Database"}, "ground_state": {"method": "r²SCAN", "program": "dft", "energy_above_hull_meV_per_atom": 3, "magnetic_order": "none"}, "notes_on_the_results": {"notes": ["Without the coupling, the conduction edge at Γ has three levels within 256 meV. With it, the second pair of levels there lies 172 meV higher than the first, and the third 386 meV higher. That fits one threefold level which the crystal field has split, with a split-off energy of 246 meV, though the levels' orbitals weren't examined.", "Without the coupling, the valence edge isn't a threefold level that lies clear of the other bands, so it gets no split-off energy.", "Spins at the valence edge: the band's two branches lie 7.0 meV apart. The edge lies 0.133 Å⁻¹ from the zone-boundary point k = (0, 0, 0.5), where time reversal makes them meet, and 2.0 meV higher than the band there. Near that point they part by 2αk, with a linear coefficient α of 0.06 eV Å roughly along [2 0 1], under 0.05 along [1 3 −2], and next to nothing at right angles to both. The spins mix Rashba's pattern with a radial one. Their component along any one axis makes up at most 78% of their squared length, with each direction of k weighted by its splitting squared. Rashba's pattern makes up 34% of the spins' squared length, with the same weights.", "Spins at the conduction edge: the band's two branches lie 10 meV apart. The edge lies 0.024 Å⁻¹ from Γ, where time reversal makes them meet, and 1.8 meV lower than the band there. Near Γ they part by 2αk, with a linear coefficient α of 0.22 eV Å roughly along [1 0 0], 0.14 roughly along [1 2 −2], and next to nothing at right angles to both. The spins turn the opposite way to k as k goes round the point, in Dresselhaus's pattern. Their component along any one axis makes up at most 73% of their squared length, with each direction of k weighted by its splitting squared. But the spin–orbit field that splits the branches keeps less to one axis than the spins do, since they follow it more fully along some axes than along others. The field's share, which is the largest α² over the sum of α² along α's three principal axes, is 68%, and counts as the overall share. Rashba's pattern makes up 6% of the spins' squared length, with the same weights."]}, "run_times": {"this_property": ["r²SCAN+SOC single point with band energies (40 atoms, 16 k-points, with a search for the band edges over many further k-points): 4.9 min on 16 vCPUs (AMD EPYC)."]}}